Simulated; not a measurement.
{"formula": "CaCu6Ga12", "space_group": "R-3m", "property": "plasma frequency and Fermi velocity", "method": {"name": "r²SCAN", "program": "The DFT code and BoltzTraP2 26.3.1", "known_error": "In our tests on 28 metals, its plasma frequencies missed the measured ones by 13% in the median and were mostly too high, most of all in the magnets Fe and FeSn, at 1.7 and 2.6 times the measured."}, "notes": ["BoltzTraP2 interpolated the bands from 1652 irreducible k-points. The sums over the Fermi surface are at 300 K, without spin–orbit coupling. The plasma frequency is Drude's, unscreened. All electrons are taken to have one mean free path λ, which isn't calculated. Correlations that make electrons heavier are left out."], "structure": {"cell": {"a": 11.119, "c": 8.622}, "sites": [["Ca", "3a", 0, 0, 0], ["Cu", "18h", 0.1413, 0.8587, 0.5702], ["Ga", "18g", 0.3867, 0, 0.5], ["Ga", "18h", 0.0837, 0.9163, 0.3107]], "relaxed_in": "r²SCAN", "starting_structure": "a calculated one from the Alexandria database"}, "values": {"plasma_frequency_eV": 4.79, "rms_fermi_velocity_1e5_m_per_s": 7.3, "resistivity_times_mean_free_path_1e-16_ohm_m2": 16.8, "lowest_plasma_frequency_eV": 3.94, "highest_plasma_frequency_eV": 5.16, "resistivity_times_mean_free_path_along_best_axis_1e-16_ohm_m2": 14.8, "resistivity_times_mean_free_path_along_worst_axis_1e-16_ohm_m2": 22.8}, "ground_state": {"method": "r²SCAN", "program": "dft", "energy_above_hull_meV_per_atom": 124, "magnetic_order": "none"}, "notes_on_the_results": {"notes": ["The plasma frequency is 5.16 eV in the ab plane and 3.94 along c, with a root mean square of 4.79. On their own k-mesh, these sums have 0.27 states per eV and atom at the Fermi level.", "The resistivity times λ is 14.8 × 10⁻¹⁶ Ω m² in the ab plane and 22.8 along c, with a harmonic mean of 16.8."]}, "run_times": {"this_property": ["r²SCAN single point with band energies, 10 runs (19 atoms, 180 k-points): from 31 s (bands at 94 k-points) to 3.4 min (bands at 826 k-points) on 16 vCPUs, summing to 16 min.", "BoltzTraP2, band interpolation and Boltzmann transport, 5 runs (19 atoms, 7 bands): from 6 s (40 irreducible k-points) to 27 s (1,652 irreducible k-points) on 4 vCPUs (AMD EPYC), summing to 64 s.", "Together these used 4.3 vCPU-hours."]}}